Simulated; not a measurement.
{"series": "A free film of a compound in the phase polar orthorhombic (Pca2₁) with (101) faces, 12 layers of cations thick, at its crystal's own lattice, bare", "what_changes": "the compound", "about": "These values are gathered from the members' own records, and the series may have further members that aren't given here. A pair of members is compared in the methods that have both. The methods disagree on it if two put it in opposite orders, each by more than any stated margin, and it's otherwise too close to tell if one is within that margin. Signs are counted likewise. A percentage is null where the mean size is within the margin. Agreement between methods doesn't show that they're right.", "quantities": [{"quantity": "the film's energy over the compound's usual crystal, in meV per cation", "methods_and_checks": ["Single points, in VASP unless another code is named, on r²SCAN+rVV10 structures that the learned potential PET-MAD searched, at 0 K with static nuclei. One-shot HSE06 is HSE06's energy and levels on r²SCAN+rVV10's orbitals, without self-consistency. r²SCAN+rVV10's bare surface energies, as means over Wulff shapes, against 17 measured on oxides, nearly all by calorimetry on powders: 28% off on average (our mark is 25%), and 7 are too large in size; the changes between them are 79% off (mark 50%), and 37 of 49 go the right way. This missed our marks. The measurements disagree too: monoclinic ZrO2 has 3.45 J/m² by its heat of solution (Radha et al., 2009), and 1.93 by that of adsorbing water (Drazin and Castro, 2015). r²SCAN+rVV10's shifts of the outer atoms, against 18 from diffraction on TiO2, Al2O3, MgO and ZnO: 64% off on average (our mark is 40%), and 12 are too large in size; 16 of 18 have the right sign. This missed our marks. A search with twice the effort, from another seed, found a lower form, by over 0.02 J/m², in 0 of 40 bare films that keep their phase. The largest gain was 0.00 J/m², or 0% of their mean surface energy. The records give the forms so found, but a film with no such start may have missed as much."], "members": [{"member": "HfO2", "note": "A film that we count as having left this phase is 0.42 J/m² lower in r²SCAN+rVV10. Its faces have over 11 μC/cm² of uncancelled charge. Any faces with which it leaves its phase are passed over, so its faces needn't be those that it has at other thicknesses.", "r²SCAN+rVV10": 521.6, "r²SCAN": 484.4, "PBEsol": 459.4, "LDA": 495.7, "one-shot HSE06": 460.4}, {"member": "ZrO2", "note": "It has left its phase, as it was cut, and its middle fits the polar orthorhombic (Pca2₁) crystal.", "r²SCAN+rVV10": 403.1, "r²SCAN": 374.1, "PBEsol": 350.5, "LDA": 374.3, "one-shot HSE06": 362.2}, {"member": "Hf0.5Zr0.5O2", "note": "A film that we count as having left this phase is 0.32 J/m² lower in r²SCAN+rVV10. Its faces have over 11 μC/cm² of uncancelled charge. Any faces with which it leaves its phase are passed over, so its faces needn't be those that it has at other thicknesses.", "r²SCAN+rVV10": 484.0, "r²SCAN": 448.8, "PBEsol": 427.7, "LDA": 460.4, "one-shot HSE06": 430.0}], "agreement": {"margin": 3.0, "all methods": {"on_each_member's_sign": {"agree": 3, "disagree": 0}, "on_each_pair's_order": {"agree": 3, "disagree": 0}}, "r²SCAN against r²SCAN+rVV10": {"on_each_member's_sign": {"agree": 3, "disagree": 0}, "on_each_pair's_order": {"agree": 3, "disagree": 0}, "mean_difference": -33.8, "mean_absolute_difference_as_percent_of_the_mean_size": 7.2, "mean_absolute_difference_in_changes_between_members_as_percent_of_their_mean_size": 6.9}, "PBEsol against r²SCAN+rVV10": {"on_each_member's_sign": {"agree": 3, "disagree": 0}, "on_each_pair's_order": {"agree": 3, "disagree": 0}, "mean_difference": -57.0, "mean_absolute_difference_as_percent_of_the_mean_size": 12.1, "mean_absolute_difference_in_changes_between_members_as_percent_of_their_mean_size": 8.1}, "LDA against r²SCAN+rVV10": {"on_each_member's_sign": {"agree": 3, "disagree": 0}, "on_each_pair's_order": {"agree": 3, "disagree": 0}, "mean_difference": -26.1, "mean_absolute_difference_as_percent_of_the_mean_size": 5.6, "mean_absolute_difference_in_changes_between_members_as_percent_of_their_mean_size": 4.4}, "one-shot HSE06 against r²SCAN+rVV10": {"on_each_member's_sign": {"agree": 3, "disagree": 0}, "on_each_pair's_order": {"agree": 3, "disagree": 0}, "mean_difference": -52.0, "mean_absolute_difference_as_percent_of_the_mean_size": 11.1, "mean_absolute_difference_in_changes_between_members_as_percent_of_their_mean_size": 17.1}}}, {"quantity": "the film's gap, in eV", "methods_and_checks": ["Single points, in VASP unless another code is named, on r²SCAN+rVV10 structures that the learned potential PET-MAD searched, at 0 K with static nuclei. One-shot HSE06 is HSE06's energy and levels on r²SCAN+rVV10's orbitals, without self-consistency. The crystals' ionisation energies in HSE06, one-shot or self-consistent, against 9 from photoemission on oxides and GaN: 7% off on average (our mark is 10%), and 3 are too large in size; the changes between them are 71% off (mark 50%), and 24 of 27 go the right way. This missed our marks. A search with twice the effort, from another seed, found a lower form, by over 0.02 J/m², in 0 of 40 bare films that keep their phase. The largest gain was 0.00 J/m², or 0% of their mean surface energy. The records give the forms so found, but a film with no such start may have missed as much. One-shot gaps are wider than self-consistent ones by 10% in TiO2, 32% in CeO2, and within 5% of them in our other compounds that had both."], "members": [{"member": "HfO2", "note": "A film that we count as having left this phase is 0.42 J/m² lower in r²SCAN+rVV10. Its faces have over 11 μC/cm² of uncancelled charge. Any faces with which it leaves its phase are passed over, so its faces needn't be those that it has at other thicknesses.", "r²SCAN+rVV10": 0.77, "one-shot HSE06": 1.83}, {"member": "ZrO2", "note": "It has left its phase, as it was cut, and its middle fits the polar orthorhombic (Pca2₁) crystal.", "r²SCAN+rVV10": 3.95, "one-shot HSE06": 5.14}, {"member": "Hf0.5Zr0.5O2", "note": "A film that we count as having left this phase is 0.32 J/m² lower in r²SCAN+rVV10. Its faces have over 11 μC/cm² of uncancelled charge. Any faces with which it leaves its phase are passed over, so its faces needn't be those that it has at other thicknesses.", "r²SCAN+rVV10": 1.53, "one-shot HSE06": 2.68}], "agreement": {"margin": 0.05, "one-shot HSE06 against r²SCAN+rVV10": {"on_each_member's_sign": {"agree": 3, "disagree": 0}, "on_each_pair's_order": {"agree": 3, "disagree": 0}, "mean_difference": 1.13, "mean_absolute_difference_as_percent_of_the_mean_size": 54.4, "mean_absolute_difference_in_changes_between_members_as_percent_of_their_mean_size": 4.1}}}, {"quantity": "the vacuum's level beside the polarisation's negative face, over that beside its positive one, in eV", "methods_and_checks": ["Single points, in VASP unless another code is named, on r²SCAN+rVV10 structures that the learned potential PET-MAD searched, at 0 K with static nuclei. One-shot HSE06 is HSE06's energy and levels on r²SCAN+rVV10's orbitals, without self-consistency. It hasn't been checked against measurements. A search with twice the effort, from another seed, found a lower form, by over 0.02 J/m², in 0 of 40 bare films that keep their phase. The largest gain was 0.00 J/m², or 0% of their mean surface energy. The records give the forms so found, but a film with no such start may have missed as much."], "members": [{"member": "HfO2", "note": "A film that we count as having left this phase is 0.42 J/m² lower in r²SCAN+rVV10. Its faces have over 11 μC/cm² of uncancelled charge. Any faces with which it leaves its phase are passed over, so its faces needn't be those that it has at other thicknesses.", "r²SCAN+rVV10": 4.11, "r²SCAN": 4.12, "PBEsol": 3.78, "LDA": 3.74}, {"member": "ZrO2", "note": "It has left its phase, as it was cut, and its middle fits the polar orthorhombic (Pca2₁) crystal.", "r²SCAN+rVV10": 0.01, "r²SCAN": 0.01, "PBEsol": 0.01, "LDA": 0.01}, {"member": "Hf0.5Zr0.5O2", "note": "A film that we count as having left this phase is 0.32 J/m² lower in r²SCAN+rVV10. Its faces have over 11 μC/cm² of uncancelled charge. Any faces with which it leaves its phase are passed over, so its faces needn't be those that it has at other thicknesses.", "r²SCAN+rVV10": 3.36, "r²SCAN": 3.37, "PBEsol": 3.07, "LDA": 3.08}], "agreement": {"margin": 0.05, "all methods": {"on_each_member's_sign": {"agree": 2, "disagree": 0, "too_close_to_tell": 1}, "on_each_pair's_order": {"agree": 3, "disagree": 0}}, "r²SCAN against r²SCAN+rVV10": {"on_each_member's_sign": {"agree": 2, "disagree": 0, "too_close_to_tell": 1}, "on_each_pair's_order": {"agree": 3, "disagree": 0}, "mean_difference": 0.00667, "mean_absolute_difference_as_percent_of_the_mean_size": 0.3, "mean_absolute_difference_in_changes_between_members_as_percent_of_their_mean_size": 0.2}, "PBEsol against r²SCAN+rVV10": {"on_each_member's_sign": {"agree": 2, "disagree": 0, "too_close_to_tell": 1}, "on_each_pair's_order": {"agree": 3, "disagree": 0}, "mean_difference": -0.207, "mean_absolute_difference_as_percent_of_the_mean_size": 8.3, "mean_absolute_difference_in_changes_between_members_as_percent_of_their_mean_size": 8.0}, "LDA against r²SCAN+rVV10": {"on_each_member's_sign": {"agree": 2, "disagree": 0, "too_close_to_tell": 1}, "on_each_pair's_order": {"agree": 3, "disagree": 0}, "mean_difference": -0.217, "mean_absolute_difference_as_percent_of_the_mean_size": 8.7, "mean_absolute_difference_in_changes_between_members_as_percent_of_their_mean_size": 9.0}}}, {"quantity": "the polar shift in the film's middle, as a percentage of the crystal's", "methods_and_checks": ["Single points, in VASP unless another code is named, on r²SCAN+rVV10 structures that the learned potential PET-MAD searched, at 0 K with static nuclei. One-shot HSE06 is HSE06's energy and levels on r²SCAN+rVV10's orbitals, without self-consistency. It hasn't been checked against measurements. A search with twice the effort, from another seed, found a lower form, by over 0.02 J/m², in 0 of 40 bare films that keep their phase. The largest gain was 0.00 J/m², or 0% of their mean surface energy. The records give the forms so found, but a film with no such start may have missed as much."], "members": [{"member": "HfO2", "note": "A film that we count as having left this phase is 0.42 J/m² lower in r²SCAN+rVV10. Its faces have over 11 μC/cm² of uncancelled charge. Any faces with which it leaves its phase are passed over, so its faces needn't be those that it has at other thicknesses.", "r²SCAN+rVV10": 57.0}, {"member": "ZrO2", "note": "It has left its phase, as it was cut, and its middle fits the polar orthorhombic (Pca2₁) crystal."}, {"member": "Hf0.5Zr0.5O2", "note": "A film that we count as having left this phase is 0.32 J/m² lower in r²SCAN+rVV10. Its faces have over 11 μC/cm² of uncancelled charge. Any faces with which it leaves its phase are passed over, so its faces needn't be those that it has at other thicknesses.", "r²SCAN+rVV10": 58.0}]}]}